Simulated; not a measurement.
{"property": "migration barrier of a dopant or an impurity", "host": "La2O3", "host_structure": "hexagonal", "guest": "Sn", "defect": "interstitial Sn", "charge": 4, "unpaired_electrons": 0, "choice_of_charge": "A rough first look in r²SCAN tried the charges +4, +2 and 0. This one was taken as the lowest of those over part of the gap. It needn't be the stable one at a given Fermi level.", "definition": "The highest point of the lowest path that was found on which the guest can travel without end in at least one direction, counted from the defect's lowest form (a form is a relaxed local minimum), at a fixed charge and spin. As for diffusion in equilibrium, the path needn't pass through that form, though a guest that starts there has to get out of it first. The guest may take a host atom's site while that atom stays beside it (within 3.3 Å for the lowest form, unless the path has a lower one, and about 4.7 Å on the way, or 0.3 Å more in the larger cell). It leaves out the energy to form the defect, and any trapping at others.", "method": "Plane-wave PAW DFT in our DFT code, on the host's r²SCAN lattice, with the supercell fixed and all atoms free. Forms were relaxed from many starts and joined by climbing-image elastic bands, in r²SCAN at 420 eV, in 90 sites with one mean-value k-point. The search then went on from its low forms and hops in 240 sites with the Γ point. In all it took 125 relaxations and 112 bands in r²SCAN. r²SCAN's barrier is from single points on the deciding structures, at 520 eV with one mean-value k-point. HSE06's adds to each of those the change from r²SCAN to HSE06 in the 90-site cell, where both relaxed the forms and the bands. HSE06 had no search of its own. The barrier has no spin polarisation. Single points at 420 eV, with the searches' k-points, then tested the lowest form and the highest saddle against r²SCAN's triplet and, if that lay under 2.5 eV above, against a start with opposite spins. Warnings about magnetism can come from those. A charged cell has a uniform background, and no correction, which would nearly cancel in a barrier. There is no zero-point, thermal, spin–orbit or added dispersion term.", "known_errors": "Against measured barriers of interstitials, r²SCAN missed 13 in covalent semiconductors, mostly silicon, by 0.11 eV on average (at worst 0.75 too low); 5 of H, Li and He in TiO₂, SnO₂ and In₂O₃ by 0.42 eV on average (at worst 1.15 too low); and 10 loosely measured ones, most in nitrides, by 0.43 eV on average (at worst 1.15 too low). HSE06 did about as well. None was of a halogen or in HfO₂, ZrO₂ or Al₂O₃, and a measured barrier can include trapping or be along a harder direction. The search can miss a lower form or path. A second one, with other random starts and twice the effort, moved 3 of 97 barriers by over 0.1 eV. VASP, on the same structures, came within 0.02 eV of 18 r²SCAN barriers of closed-shell defects in hosts with a gap, on average, and 0.11 at worst.", "migration_barrier_eV": {"r2SCAN": 1.43, "HSE06": 1.35}, "r2SCAN_barrier_is_for_travel": "within the (0 0 1) plane", "directions": {"about": "These are r²SCAN's as relaxed, and those by extent count from form A. Directions and planes are in the conventional cell, and stand for their equivalents, which together may span more dimensions than one path does. All but the lowest had a lighter search, and so are upper bounds.", "r2SCAN_barriers_by_extent_of_travel_eV": {"within the (0 0 1) plane": 1.43, "in all three dimensions": 2.84}}, "path": {"about": "Structures and energies here are r²SCAN's as relaxed, before the final single points, and energies count from form A. A letter stands for all of a form's copies by symmetry, and a hop may be taken either way. Up to five of the lowest forms are listed, with those on the path. Other atoms than those named may lie well off their sites.", "forms": {"A": {"r2SCAN_energy_eV": 0.0, "is": "Sn between the sites. Nearest to the guest are 6 O at 2.11 to 2.12 Å."}, "B": {"r2SCAN_energy_eV": 0.71, "is": "Sn between the sites, with a displaced La atom 3.1 Å from it. Nearest to the guest are 6 O at 2.04 to 2.14 Å."}, "C": {"r2SCAN_energy_eV": 1.06, "is": "Sn 0.5 Å from a site of La, with a displaced La atom 3.2 Å from it. Nearest to the guest are 6 O at 2.09 to 2.18 Å."}, "D": {"r2SCAN_energy_eV": 1.25, "is": "Sn between the sites. Nearest to the guest are 6 O at 2.03 to 2.13 Å."}, "E": {"r2SCAN_energy_eV": 1.26, "is": "Sn 0.9 Å from a site of O, with a displaced O atom 1.9 Å from it. Nearest to the guest are 4 O at 1.91 to 1.95 Å."}, "F": {"r2SCAN_energy_eV": 1.29, "is": "Sn between the sites. Nearest to the guest are 5 O at 1.98 to 2.11 Å."}}, "hops": [{"hop": 1, "between": ["A", "F"], "largest_moves": "Sn by 1.6 Å", "r2SCAN_energies_along_it_eV": [0.0, 0.02, 0.16, 0.45, 0.73, 1.2, 1.43, 1.29], "is_the_highest": true}, {"hop": 2, "between": ["F", "D"], "largest_moves": "O by 0.9 Å and Sn by 0.5 Å", "r2SCAN_energies_along_it_eV": [1.29, 1.29, 1.36, 1.4, 1.32, 1.25]}], "a_sequence_of_hops_that_repeats": [1, 2, 2, 1], "at_the_highest_saddle": "Nearest to the guest are 4 O at 1.95 to 2.02 Å."}, "r2SCAN_as_relaxed_by_sites_in_the_supercell_eV": {"90": 1.44, "240": 1.43, "90, for the larger cell's form and saddle": 1.44}, "structures": {"about": "The cells are the host's r²SCAN ones. The atoms are those within 4.5 Å of the guest, in Å from it, as r²SCAN relaxed them. The saddle needn't lie beside the lowest form.", "space_group": "P-3m1 (164)", "conventional_cell_ang": [[3.936, 0.0, 0.0], [-1.968, 3.408, 0.0], [0.0, 0.0, 6.124]], "supercell_ang": [[15.743, 0.0, 0.0], [-7.872, 13.634, 0.0], [0.0, 0.0, 18.372]], "lowest_form": ["Sn 0.00 0.00 0.00", "O -1.59 0.92 -1.03", "O -1.59 -0.92 1.03", "O 0.00 -1.84 -1.03", "O 1.60 -0.92 1.02", "O 0.00 1.85 1.02", "O 1.61 0.93 -1.02", "La 0.01 2.47 -1.97", "La 2.14 1.24 1.97", "La 2.15 -1.23 -1.98", "La 0.01 -2.47 1.99", "La -2.13 1.24 1.99", "La -2.13 -1.23 -1.99", "O 0.01 0.01 3.44", "O 0.01 0.01 -3.44"], "highest_saddle": ["Sn 0.00 0.00 0.00", "O -0.85 0.09 -1.75", "O 0.63 1.08 1.51", "O -0.81 -1.65 0.72", "O 1.90 0.02 -0.68", "O -2.32 0.98 0.68", "La -1.33 0.07 2.59", "La 1.08 1.51 -2.43", "La -1.10 -2.43 -1.88", "La 2.94 0.03 1.74", "O 0.96 3.27 -0.93", "O 0.84 -3.35 -0.92", "O 0.90 -1.27 3.24", "La -3.02 1.21 -1.67", "O 2.89 -2.17 0.88", "O 1.18 -1.25 -3.34", "La 0.94 -3.35 1.56", "La 2.82 -2.22 -1.60", "La 0.95 3.50 1.54", "O -1.00 2.60 -3.19", "O -1.33 2.42 3.25"]}, "warnings_in_any_run_including_those_set_aside": {"cutoff_below_recommended": "The cutoff of 420 eV is below the recommended 500 eV.", "neb_end_point": "The first end point has a residual force of 0.129 eV/Å, so the barrier from this end point is underestimated.", "lost_moment": "An atom or the cell lost its initial magnetic moment."}, "run_times": ["a first look at one charge, with several r²SCAN relaxations side by side, in our DFT code (91 atoms): 354 s on 16 vCPUs (AMD EPYC).", "a stretch of the search, which is many r²SCAN relaxations and elastic bands, in our DFT code, 6 runs (91 to 241 atoms): 875 to 6,656 s each on 16 vCPUs (AMD EPYC).", "r²SCAN single point, in our DFT code, 2 runs (91 atoms): 43 to 49 s each on 16 vCPUs (AMD EPYC).", "r²SCAN single point, at the higher cutoff and on the finer mesh, in our DFT code, 3 runs (241 atoms): 96 to 155 s each on 16 vCPUs (AMD EPYC).", "relaxations in r²SCAN and then in HSE06, in our DFT code (91 atoms): 137 s on 16 vCPUs (AMD EPYC).", "elastic bands in r²SCAN and then in HSE06, with their ends' relaxations, in our DFT code, 2 runs (91 atoms): 514 to 705 s each on 16 vCPUs (AMD EPYC).", "HSE06 single point, in our DFT code (91 atoms): 78 s on 16 vCPUs (AMD EPYC).", "r²SCAN single points that test a closed shell against spin-polarised states, in our DFT code, 3 runs (91 to 241 atoms): 68 to 324 s each on 16 vCPUs (AMD EPYC)."]}